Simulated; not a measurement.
{"formula": "Ca3SnO", "space_group": "Pm-3m", "property": "point defect", "of": {"defect": "Er on Ca's site"}, "method": {"name": "HSE06 supercell at one k-point, with the atoms held where r²SCAN left them after a search in PBEsol, and corrected for its size, with the 4f electrons of Er held in the core, as many as Er³⁺ has", "program": "VASP 6.6.1, with our DFT code for the band gap and the permittivities, and pydefect 0.10.1 for the correction", "known_error": "This sort of defect wasn't checked systematically, but donors' levels deeper than 0.1 eV were 0.3 eV from measured ones on average, and anion vacancies' 0.5 eV; any level at which the 4f shell of Er gains or loses an electron is missing, and so is any charge that needs one."}, "notes": ["A shallow level's depth isn't the hybrid's own, since the model takes its mass and permittivity from the study in r²SCAN.", "The values leave out spin–orbit coupling.", "The remaining notes are on the crystal's structure and ground state.", "With spin–orbit coupling a gap in r²SCAN is usually too narrow, so it needn't be nearer the real one than the gap without."], "caution": "Some of these results are doubtful; see the notes after them.", "structure": {"cell": {"a": 4.817}, "sites": [["Ca", "3c", 0, 0.5, 0.5], ["Sn", "1a", 0, 0, 0], ["O", "1b", 0.5, 0.5, 0.5]], "relaxed_in": "r²SCAN", "starting_structure": "a measured one from the Crystallography Open Database"}, "values": {"host_band_gap_eV": 0.37, "stable_charges": [1, 0], "transition_levels": [{"charges": "+1/0", "above_valence_band_eV": 0.37, "below_conduction_band_eV": 0.0, "kind": "shallow donor"}]}, "ground_state": {"method": "r²SCAN", "program": "our DFT code", "energy_above_hull_meV_per_atom": 0, "magnetic_order": "none"}, "notes_on_the_results": {"notes": ["Charges from +1 to −1 were calculated, in a supercell of 50 atoms whose images lie 10.8 Å apart. There, at one mean-value k-point, away from Γ, VASP relaxed seven defect structures with PBEsol, and then, with r²SCAN, the best at each charge that the defect held. A relaxation stops, often at its first step in the second functional, once it is predicted to gain under 4 meV more in the first or 8 meV in the second, and that gain is counted. One that runs out of steps may have up to 50 meV left. The size correction (after Kumagai and Oba) uses a static permittivity of 26, from our DFT code's perturbation theory with r²SCAN. That functional gives this crystal a direct gap of only 0.14 eV, so the permittivity is a rough one, from a coarse k-mesh that avoids the points of high symmetry.", "VASP then ran HSE06 on two of the defect's structures and on the perfect cell, with the atoms held. Those are the states that were stable in r²SCAN or might become so, and the hybrid hasn't tested any other charge. The valence-band top is the perfect cell's highest level, moved by r²SCAN's step from its k-point to the true top, and the gap of 0.4 eV is HSE06's by our DFT code.", "As the Fermi level rises through the gap, the defect's charge goes from +1 to 0. (+1/0) is shallow: no deeper state of its electron was found, and a hydrogen-like model with a calculated band mass of 0.14 free-electron masses binds it by under 0.01 eV. No negative state was found to be stable in the gap.", "Counting from the valence-band top, the study from r²SCAN's energies, in the same gap, has (+1/0) shallow, under 0.01 eV from the conduction-band bottom by a hydrogen-like model.", "At a charge of +1, it has 2 O at 2.28 Å and 4 Sn at 3.35 Å, where Ca had 2 O at 2.41 Å and 4 Sn at 3.41 Å.", "The 4f electrons of Er are held in the core, so any band edge, level or trapping that they would bring is left out. At a charge of −1 the extra electrons spread widely from each of the search's usual starting structures that settled in PBEsol, whose conduction band lies too low. So three distorted starting structures were relaxed again at a k-point where that band lies 0.33 eV higher. None gave a settled structure with those electrons localised in the gap. A DX centre isn't ruled out.", "With so narrow a gap in r²SCAN the bands are far from parabolic, so the band mass is rough, and so is a shallow level's depth. Only the nearest neighbours are listed, so longer bonds may be left out.", "The remaining notes are on the crystal's structure and ground state.", "In r²SCAN, a gap as narrow as this crystal's is often half the real one, or less."]}, "run_times": {"this_property": ["Our DFT code, HSE06 single point (5 atoms, 128 k-points): 9 s on 16 vCPUs (AMD EPYC).", "Our DFT code, HSE06 single point with band energies, 4 runs (5 atoms, 128 k-points, bands at 2 k-points): 16 to 19 s each on 16 vCPUs (AMD EPYC), summing to 69 s.", "Our DFT code, r²SCAN single point with band energies (5 atoms, 256 k-points, bands at 4 k-points): 5 s on 4 vCPUs (AMD EPYC).", "Our DFT code, r²SCAN DFPT permittivity and Born charges with their ground state (5 atoms, 5×5×5 k-mesh): 31 s on 4 vCPUs (AMD EPYC).", "Our DFT code, r²SCAN DFPT Γ-point phonons with their ground state (5 atoms, 5×5×5 k-mesh): 1.7 min on 4 vCPUs (AMD EPYC).", "pydefect, finite-size charge corrections, 7 runs: 2 s each on 4 vCPUs, summing to 14 s.", "Its runs, timed or not, include those on the perfect crystal, and the semilocal search for the defect's structures."]}}